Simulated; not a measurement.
{"formula": "LiTl3F4", "space_group": "Pmn2_1", "property": "orbital make-up of the electronic states", "method": {"name": "r²SCAN, with Löwdin's projections of the states", "program": "our DFT code", "known_error": "In our tests on 61 crystals, our DFT code and VASP agreed within 0.05 eV on a centre and 1 point on a share nine times in ten, but another choice of orbitals often changes a share by 10 to 60% of itself, and typically moves a centre by 0.1 eV, or by 0.3 for an early metal's d and 0.7 for a metal's p."}, "notes": ["Our DFT code projects the states on free atoms' orbitals, made orthogonal by Löwdin's method, and our own script averages over energy, so counts and shares are approximate.", "A shell's centre is the mean energy of the middle 80% of its filled states, over all its element's atoms, and its marks are the means around their 10% and 90% points. Its count includes its share of the bonds, so a formally empty shell has one too.", "What a shell has below the lowest energy that is counted, as in the 2s bands of N, O and F, is left out, so its count can be short.", "Energies are from the valence-band top, and states are counted down to −12 eV, or −17 for Tl 6s. A shell may have gaps between its marks, so its centre is a mean and needn't be a level. Weight in a distant band can pull a mark far out, and the centre too.", "The shares of the highest filled and the lowest empty state are means over any states that are degenerate with them. Those within 0.3 eV can differ, since a flatter band nearby can outweigh that state.", "The rest of the states lies in shells that aren't named, such as most elements' outer s, or in no orbital, as between the atoms. Most metals' empty p shells aren't projected on, so their neighbours' counts and shares take in part of that weight.", "These states are calculated without spin–orbit coupling, which would split Tl 6p.", "The remaining notes are on the crystal's structure and ground state.", "Without spin–orbit coupling, the gap in r²SCAN of a halide of Tl or Pb is typically about 10% too narrow.", "With spin–orbit coupling a gap in r²SCAN is usually too narrow, so it needn't be nearer the real one than the gap without."], "structure": {"cell": {"a": 8.204, "b": 5.937, "c": 6.355}, "sites": [["Li", "2a", 0, 0.244, 0], ["Tl", "2a", 0, 0.7309, 0.4693], ["Tl", "4b", 0.233, 0.7639, 0.9771], ["F", "2a", 0, 0.5148, 0.1437], ["F", "2a", 0, 0.9818, 0.162], ["F", "4b", 0.1939, 0.2165, 0.8511]], "relaxed_in": "r²SCAN", "starting_structure": "a calculated one from the Alexandria database"}, "values": {"filled_shells": {"Tl 6s": {"electrons_per_atom": 1.7, "centre_eV": -2.68, "lower_mark_eV": -5.0, "upper_mark_eV": -0.3}, "Tl 6p": {"electrons_per_atom": 0.6, "centre_eV": -2.76, "lower_mark_eV": -4.8, "upper_mark_eV": -0.7}, "F 2p": {"electrons_per_atom": 5.7, "centre_eV": -2.61, "lower_mark_eV": -4.2, "upper_mark_eV": -1.4}}, "shares_within_0.3_eV_of_the_valence_band_top_percent": {"Tl 6s": 56, "F 2p": 37, "Tl 6p": 6, "the rest": 1}, "shares_within_0.3_eV_of_the_conduction_band_bottom_percent": {"Tl 6p": 80, "F 2p": 9, "Tl 6s": 5, "the rest": 7}, "shares_of_the_highest_filled_state_percent": {"Tl 6s": 67, "F 2p": 28, "Tl 6p": 5, "the rest": 1}, "shares_of_the_lowest_empty_state_percent": {"Tl 6p": 80, "F 2p": 8, "Tl 6s": 5, "the rest": 7}}, "ground_state": {"method": "r²SCAN", "program": "our DFT code", "energy_above_hull_meV_per_atom": 46, "magnetic_order": "none"}, "run_times": {"this_property": ["Our DFT code, r²SCAN single point with density of states (16 atoms, 60 k-points, 630-point k-mesh for the density of states): 74 s on 16 vCPUs (Intel Xeon)."]}}